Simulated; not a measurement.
{"formula": "YSc2Se4", "space_group": "P2/m", "property": "orbital make-up of the electronic states", "method": {"name": "r²SCAN, with Löwdin's projections of the states", "program": "our DFT code", "known_error": "In our tests on 61 crystals, our DFT code and VASP agreed within 0.05 eV on a centre and 1 point on a share nine times in ten, but another choice of orbitals often changes a share by 10 to 60% of itself, and typically moves a centre by 0.1 eV, or by 0.3 for an early metal's d and 0.7 for a metal's p."}, "notes": ["Our DFT code projects the states on free atoms' orbitals, made orthogonal by Löwdin's method, and our own script averages over energy, so counts and shares are approximate.", "A shell's centre is the mean energy of the middle 80% of its filled states, over all its element's atoms, and its marks are the means around their 10% and 90% points. Its count includes its share of the bonds, so a formally empty shell has one too.", "Energies are from the Fermi level, and states are counted down to −17 eV. A shell may have gaps between its marks, so its centre is a mean and needn't be a level. Weight in a distant band can pull a mark far out, and the centre too.", "Densities of states are of both spins, and are converged to about 5%, except beside narrow peaks and in dips. Those at the Fermi level are averaged over about 0.1 eV, so beside a steep edge they take in its tail.", "The rest of the states lies in shells that aren't named, such as most elements' outer s, or in no orbital, as between the atoms. Most metals' empty p shells aren't projected on, so their neighbours' counts and shares take in part of that weight.", "The d shells of Y and Sc are wide enough to take in part of the neighbours' states, so their weight in the filled states and at the Fermi level can be too high.", "These states are calculated without spin–orbit coupling, which would split Se 4p."], "values": {"filled_shells": {"Y 4d": {"electrons_per_atom": 2.0, "centre_eV": null, "lower_mark_eV": null, "upper_mark_eV": -0.7}, "Sc 3d": {"electrons_per_atom": 1.7, "centre_eV": null, "lower_mark_eV": null, "upper_mark_eV": -0.5}, "Se 4p": {"electrons_per_atom": 4.7, "centre_eV": -4.11, "lower_mark_eV": -5.6, "upper_mark_eV": -2.7}}, "states_at_the_fermi_level_per_eV_per_atom": 0.3, "mean_states_per_eV_per_atom_in_ranges_from_the_fermi_level": {"−1.5 to 0 eV": 0.095, "−0.3 to 0 eV": 0.24, "0 to 0.3 eV": 0.4, "0 to 1.5 eV": 0.74}, "shares_at_the_fermi_level_percent": {"Sc 3d": 64, "Y 4d": 23, "Se 4p": 8, "the rest": 5}, "states_at_the_fermi_level_per_eV_per_atom_of_its_element": {"Y 4d": 0.48, "Sc 3d": 0.66, "Se 4p": 0.043}}, "structure": {"cell": {"a": 6.673, "b": 3.916, "c": 6.878, "beta": 108.02}, "sites": [["Y", "1a", 0, 0, 0], ["Sc", "1f", 0, 0.5, 0.5], ["Sc", "1g", 0.5, 0, 0.5], ["Se", "2m", 0.2445, 0, 0.7328], ["Se", "2n", 0.2613, 0.5, 0.2587]], "relaxed_in": "r²SCAN", "starting_structure": "a calculated one from the Alexandria database"}, "ground_state": {"method": "r²SCAN", "program": "our DFT code", "energy_above_hull_meV_per_atom": 2, "magnetic_order": "none"}, "notes_on_the_results": {"notes": ["Part of Y 4d lies far down, among the s bands, which pull its lower mark down to −12.2 eV, and can pull its centre too, which comes out at −4.60 eV, so neither is given as a value.", "Part of Sc 3d lies far down, among the s bands, which pull its lower mark down to −9.1 eV, and can pull its centre too, which comes out at −3.70 eV, so neither is given as a value.", "Within 1.5 eV of the Fermi level the density of states, per eV and atom and averaged over about 0.1 eV, is highest (1.56) at the upper end of that range. Unaveraged, it is under 0.002, as in a gap or a very light band, from about −1.80 to −1.10 eV."]}, "run_times": {"this_property": ["Our DFT code, r²SCAN single point with density of states (7 atoms, 324 k-points, 1,870-point k-mesh for the density of states): 26 s on 16 vCPUs (AMD EPYC)."]}}